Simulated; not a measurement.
{"formula": "ZrTa2Nb", "space_group": "P4/mmm", "property": "electric field gradients and quadrupole couplings", "method": {"name": "r²SCAN", "program": "dft", "known_error": "In our tests on 74 crystals, 83 quadrupole couplings of various elements lay typically 10% from the measured ones, and within 25% four times in five, though small ones can be far off."}, "notes": ["The gradients are for atoms at rest. Vzz is the tensor's principal value of largest size. A coupling is the size of eQVzz/h, for the isotope's tabulated quadrupole moment Q (Stone, IAEA, INDC(NDS)-0833, 2021).", "Spin–orbit coupling is left out, which can move the gradients at and beside Ta. In our tests it moved some heavy elements' by next to nothing, and Bi's in Bi₂Se₃ by over half."], "caution": "Some of these results are doubtful; see the notes after them.", "values": {"sites": {"Zr": {"Vzz_1e21_V_per_m2": -4.79, "asymmetry": 0.0, "isotope": "91Zr", "quadrupole_coupling_size_MHz": 20.4, "highest_NQR_line_MHz": 6.12}, "Ta": {"Vzz_1e21_V_per_m2": 3.69, "asymmetry": 0.0, "isotope": "181Ta", "quadrupole_coupling_size_MHz": 283, "highest_NQR_line_MHz": 60.7}, "Nb": {"Vzz_1e21_V_per_m2": 5.55, "asymmetry": 0.0, "Vzz_axis": "along c", "isotope": "93Nb", "quadrupole_coupling_size_MHz": 43.0, "highest_NQR_line_MHz": 7.16}}}, "structure": {"cell": {"a": 3.338, "c": 6.935}, "sites": [["Zr", "1a", 0, 0, 0], ["Ta", "2h", 0.5, 0.5, 0.277], ["Nb", "1b", 0, 0, 0.5]], "relaxed_in": "r²SCAN", "starting_structure": "a calculated one from the Alexandria database"}, "ground_state": {"method": "r²SCAN", "program": "dft", "energy_above_hull_meV_per_atom": 98, "magnetic_order": "none"}, "notes_on_the_results": {"notes": ["By Löwdin's projections, Nb's d orbitals hold 4.49 electrons, and dxy + dx²−y² − (dxz + dyz)/2 − dz² is +0.05, with z along the axis of Vzz. These counts move charge from anions to cations, so they compare only between sites with like neighbours, and to about 0.03 electron. A positive imbalance makes Vzz more positive, but uneven p orbitals, which aren't counted, often outweigh it.", "At Zr and Ta, a coarser mesh of k-points may change the gradient by up to a quarter, or by 0.04 × 10²¹ V/m² where it is small."]}, "run_times": {"this_property": ["r²SCAN single point with electric field gradients (4 atoms, 12,672 k-points): 16 s on 16 vCPUs (Intel Xeon).", "r²SCAN single point with electric field gradients (4 atoms, 5,202 k-points): 13 s on 4 vCPUs (AMD EPYC).", "r²SCAN single point (4 atoms, 2,700 k-points): 39 s on 4 vCPUs (Intel Xeon).", "Together these used 7.7 vCPU-minutes."]}}